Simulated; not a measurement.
{"material": "amorphous Al₂O₃", "defect": "interstitial Pt", "method": "These results are calculated by density functional theory, in the hybrid HSE06 unless a key names another functional. The film is modelled by 6 periodic cells, with no surface, which were chosen from 8 for a low energy and a wide gap. First the learned potential PET-MAD-S 1.6 quenched them from the melt at about 60 K/ps, with springs to keep hot anions from pairing. r²SCAN then aged each by keeping whichever of over 100 local disturbances lowered it, and r²SCAN+rVV10 relaxed it to zero stress. Plain r²SCAN then relaxed its atoms once more. Each site is a random hollow of a cell. The film only relaxes about the defect, and isn't melted or annealed with it, so an impurity that was there during growth may be bonded otherwise. The search can move the defect by a bond or more, and to another place at each charge. Our plane-wave PAW DFT code relaxed each charge at fixed volume and spin, first in r²SCAN (500 eV) from distorted starts and from the neighbouring charges' structures, and then in HSE06 (450 eV) from the best of those, at the k-point (¼, ¼, ¼), with Γ too for the band edges. Spin–orbit coupling and zero-point motion are left out. Charged cells have Kumagai and Oba's correction, and vertical levels that of Gake et al., both in our own code, with the film's dielectric constants from perturbation theory in r²SCAN, at Γ in one to three of its cells.", "known_error": "In our tests, mostly on vacancies, H and main-group guests in oxides and nitrides, a site's thermodynamic level in HSE06 moved by 0.05 eV in VASP at the same structures (root mean square), by 0.2 in a cell four times as large, and by 0.2 with 60% more starts, which moved a mean of six sites by 0.1. Most hardly moved, and a few by 1 eV or more. Those starts moved HSE06's vertical levels by 0.4 eV, and formation energies in both HSE06 and r²SCAN by 0.2, apart from two sites in Si₃N₄. Where we compared them, HSE06's gaps of such cells lay from about 1.5 eV under measured ones (SiO₂ and AlN) to about 1 over (Nb₂O₅), so whether a level near an edge is in a real film's gap isn't settled.", "check_against_measurements": "In HSE06, eleven vertical levels in amorphous oxides were 0.9 eV from measured absorption, photoemission and detrapping energies (root mean square), which misses our bar of 0.6, though an absorption also has the attraction that these leave out. The error in a change was 1.2 eV, against 2.1 for predicting none. HSE06's thermodynamic levels in two silicate glasses failed against redox potentials in melts: under 80% of pairs were in order, and changes were worse than predicting none. A melt compensates each charge and these cells don't, and the errors follow the defect's charge, by about 1 eV for each unit.", "definitions": "A level is the Fermi level at which two relaxed charges are equal in energy, whatever barrier lies between them. A vertical level keeps the atoms of its first charge, and has no attraction between electron and hole. Each method's edges are its own highest filled and lowest empty levels of the same cell with nothing added. They can be tail states, and they and the film's own traps can lie on the miscoordinated atoms that a fast quench leaves. U is the level at which a charge gains an electron less that at which it loses one. It is given only at sites where every carrier is on or beside the defect, and the spin on the Pt changes in both steps with no bond between anions made or broken, so its mean needn't be the difference of the mean levels. A carrier counts as spread if under about half of it lies in a sphere of 15 atoms' volume. So small a cell can't hold a shallow, hydrogen-like state. A state with no unpaired electron is spin-restricted. Each method has its own state of each charge, which is the lowest that it found, except that one with a spread carrier has to be 0.7 eV lower to count, and one with a carrier trapped elsewhere 0.5 eV. Charges that weren't tried can be lower, as the film itself can trap further carriers. A bond is any contact within 0.45 Å of the covalent radii's sum that no third atom bridges at over 80°. Formation energies have the Fermi level at the method's own valence edge, and exchange atoms with fcc Pt. They leave out what the glass itself gained, where undoing the defect shows a gain. If the Pt held all the change, its formal valence would be the charge. An atom's spin or share is that in its Voronoi cell.", "charges_tried": ["+3", "+2", "+1", "0", "−1"], "charges_left_out_as_too_large_for_the_cell": ["+4"], "site": "6 of 6", "place_angstrom": [8.52, 8.81, 1.23], "the_host_cells_atoms_by_number_of_bonds_in_r2scan": {"Al": {"4": 23, "5": 18, "6": 3}, "O": {"2": 2, "3": 60, "4": 4}}, "structure_before_relaxing_made_from_the_r2scan_host": {"lattice_angstrom": [[10.379, -0.126, -0.168], [-0.122, 10.994, 0.298], [-0.164, 0.294, 10.325]], "positions_angstrom": {"Al1": [9.37, 5.5, 9.98], "Al2": [4.65, 4.14, 8.92], "Al3": [6.24, 9.67, 0.53], "Al4": [5.31, 1.0, 8.33], "Al5": [2.15, 4.43, 6.67], "Al6": [9.16, 10.41, 7.39], "Al7": [10.15, 7.38, 1.06], "Al8": [6.72, 7.25, 6.27], "Al9": [5.57, 5.66, 3.26], "Al10": [0.75, 8.6, 6.04], "Al11": [1.83, 10.7, 7.97], "Al12": [3.55, 9.36, 9.43], "Al13": [1.16, 7.33, 8.89], "Al14": [2.05, 1.73, 5.33], "Al15": [7.47, 1.43, 6.8], "Al16": [10.28, 11.08, 3.56], "Al17": [8.65, 8.2, 3.78], "Al18": [3.04, 5.98, 4.01], "Al19": [3.95, 3.55, 1.84], "Al20": [4.0, 6.62, 7.93], "Al21": [2.92, 0.42, 2.65], "Al22": [7.67, 2.97, 0.29], "Al23": [0.22, 1.63, 0.87], "Al24": [8.01, 4.48, 5.14], "Al25": [8.55, 0.62, 9.44], "Al26": [1.61, 8.7, 3.57], "Al27": [1.1, 4.72, 2.21], "Al28": [7.91, 8.29, 9.04], "Al29": [9.87, 2.8, 3.22], "Al30": [7.86, 5.78, 2.03], "Al31": [0.35, 6.05, 4.68], "Al32": [4.38, 8.55, 2.34], "Al33": [7.7, 0.39, 2.15], "Al34": [0.78, 10.07, 10.88], "Al35": [10.03, 5.36, 7.37], "Al36": [4.69, 3.72, 5.64], "Al37": [6.99, 10.04, 4.84], "Al38": [2.98, 2.4, 10.17], "Al39": [3.97, 9.02, 6.15], "Al40": [5.11, 0.81, 4.88], "Al41": [5.52, 6.89, 0.17], "Al42": [7.06, 4.31, 7.69], "Al43": [6.58, 2.65, 3.2], "Al44": [0.52, 2.28, 8.1], "O45": [4.55, 5.19, 4.71], "O46": [7.18, 8.22, 4.81], "O47": [6.41, 8.48, 9.95], "O48": [0.77, 9.97, 4.61], "O49": [6.97, 5.53, 6.29], "O50": [1.69, 1.3, 7.05], "O51": [0.57, 3.09, 1.83], "O52": [8.92, 2.34, 10.09], "O53": [8.6, 4.95, 8.4], "O54": [5.81, 9.51, 2.21], "O55": [10.44, 4.52, 3.46], "O56": [5.61, 1.06, 6.58], "O57": [8.2, 3.13, 3.87], "O58": [7.76, 3.13, 6.46], "O59": [5.17, 9.98, 5.28], "O60": [2.89, 7.78, 8.69], "O61": [2.81, 4.63, 2.67], "O62": [3.76, 3.77, 0.11], "O63": [8.71, 7.18, 10.12], "O64": [7.9, 10.87, 6.22], "O65": [0.64, 3.85, 7.33], "O66": [8.39, 4.48, 0.94], "O67": [7.63, 10.67, 0.83], "O68": [3.2, 5.08, 7.87], "O69": [5.5, 3.97, 2.48], "O70": [1.29, 2.3, 9.73], "O71": [0.74, 8.18, -0.24], "O72": [4.92, 7.58, 6.72], "O73": [1.93, 5.6, 5.42], "O74": [5.42, 2.56, 4.56], "O75": [4.33, 7.06, 3.25], "O76": [9.32, 1.2, 2.35], "O77": [6.41, 3.8, 9.38], "O78": [3.05, 9.62, 2.83], "O79": [6.94, 1.99, 1.59], "O80": [3.31, 0.85, 4.36], "O81": [7.06, 1.18, 8.53], "O82": [4.19, 8.06, 0.6], "O83": [9.46, 1.14, 7.66], "O84": [2.98, 3.16, 5.77], "O85": [8.5, 10.0, 3.59], "O86": [2.47, 8.45, 5.41], "O87": [6.21, 6.28, 1.62], "O88": [0.34, 5.85, 1.19], "O89": [2.14, 10.47, 9.74], "O90": [10.05, 7.63, 4.68], "O91": [1.61, 6.89, 3.4], "O92": [10.93, 8.78, 1.91], "O93": [3.58, 1.74, 1.61], "O94": [5.32, 3.91, 7.24], "O95": [10.02, 11.2, 10.48], "O96": [4.12, 2.17, 8.88], "O97": [3.39, 10.0, 7.56], "O98": [0.5, 5.73, 9.14], "O99": [4.87, 10.58, 9.69], "O100": [1.16, 11.48, 2.37], "O101": [6.63, 0.63, 3.67], "O102": [5.1, 6.08, 9.18], "O103": [7.79, 7.94, 7.4], "O104": [0.53, 7.24, 7.24], "O105": [0.4, 9.88, 7.29], "O106": [7.31, 5.49, 3.72], "O107": [0.53, 1.77, 4.43], "O108": [8.49, 9.93, 8.92], "O109": [8.81, 7.24, 2.33], "O110": [9.52, 5.26, 5.68], "Pt111": [8.52, 8.81, 1.23]}}, "gap_in_hse06_ev": 5.28, "gap_in_r2scan_ev": 4.16, "levels": [{"charges": "+3/+2", "above_valence_edge_in_hse06_ev": 0.19, "below_conduction_edge_in_hse06_ev": 5.08, "above_valence_edge_in_r2scan_ev": -0.52}, {"charges": "+2/+1", "above_valence_edge_in_hse06_ev": 2.49, "below_conduction_edge_in_hse06_ev": 2.78, "above_valence_edge_in_r2scan_ev": 1.51}, {"charges": "+1/0", "above_valence_edge_in_hse06_ev": 2.23, "below_conduction_edge_in_hse06_ev": 3.04, "above_valence_edge_in_r2scan_ev": 1.4}, {"charges": "0/−1", "above_valence_edge_in_hse06_ev": 4.07, "below_conduction_edge_in_hse06_ev": 1.2, "above_valence_edge_in_r2scan_ev": 3.04}, {"charges": "+2/0", "above_valence_edge_in_hse06_ev": 2.36, "below_conduction_edge_in_hse06_ev": 2.91, "above_valence_edge_in_r2scan_ev": 1.45}], "vertical_levels": [{"from_charge": "+3", "to_charge": "+2", "above_valence_edge_in_hse06_ev": 2.09, "below_conduction_edge_in_hse06_ev": 3.18}, {"from_charge": "+2", "to_charge": "+1", "above_valence_edge_in_hse06_ev": 4.83, "below_conduction_edge_in_hse06_ev": 0.45}, {"from_charge": "+1", "to_charge": "+2", "above_valence_edge_in_hse06_ev": 0.3, "below_conduction_edge_in_hse06_ev": 4.98}, {"from_charge": "+1", "to_charge": "0", "above_valence_edge_in_hse06_ev": 4.24, "below_conduction_edge_in_hse06_ev": 1.04}, {"from_charge": "0", "to_charge": "+1", "above_valence_edge_in_hse06_ev": 0.16, "below_conduction_edge_in_hse06_ev": 5.12}, {"from_charge": "0", "to_charge": "−1", "above_valence_edge_in_hse06_ev": 5.94, "below_conduction_edge_in_hse06_ev": -0.67, "notes_on_hse06": ["Here it lies within the conduction band."]}, {"from_charge": "−1", "to_charge": "0", "above_valence_edge_in_hse06_ev": 1.98, "below_conduction_edge_in_hse06_ev": 3.3}], "u_by_charge_in_hse06_ev": {"+2": 2.3, "+1": -0.26, "0": 1.84}, "states_in_hse06": [{"charge": "+3", "unpaired_electrons": 1, "carriers": "on or beside the defect", "lowest_of_the_charges_tried_at_fermi_levels": "below 0.19 eV", "formation_energy_in_r2scan_ev": 1.87, "correction_included_in_hse06_ev": 2.84, "bonds_of_the_added_Pt": "O at 2.00, O at 2.01, O at 2.02, O at 2.03, O at 2.22 Å", "atoms_with_most_spin": [{"atom": "Pt111", "spin": 0.61}, {"atom": "O76", "spin": 0.27, "from_the_added_atom_angstrom": 2.2, "bonds": "Al at 1.78, Al at 1.98, Pt at 2.22 Å"}], "other_minima": [{"uncorrected_energy_over_this_in_hse06_ev": 0.11, "unpaired_electrons": 1}, {"uncorrected_energy_over_this_in_hse06_ev": 0.29, "unpaired_electrons": 1}], "unpaired_electrons_tried_in_either_method": [1, 3], "starts": {"HSE06": 3, "r²SCAN": 26}, "largest_force_ev_per_angstrom": 0.023, "relaxed_positions_of_atoms_that_moved_over_0.15_angstrom": {"Al3": [6.06, 9.73, 0.39], "Al4": [5.27, 1.12, 8.24], "Al5": [2.2, 4.56, 6.59], "Al7": [10.77, 7.14, 1.59], "Al8": [6.68, 7.21, 6.51], "Al9": [5.72, 5.89, 3.27], "Al15": [7.34, 1.39, 6.63], "Al16": [10.42, 11.29, 3.7], "Al17": [8.34, 7.6, 3.92], "Al18": [3.09, 6.07, 3.88], "Al19": [4.05, 3.69, 1.8], "Al21": [2.93, 0.57, 2.61], "Al25": [8.53, 0.67, 9.3], "Al26": [1.66, 8.89, 3.7], "Al27": [1.13, 4.52, 2.21], "Al29": [9.82, 2.96, 3.37], "Al30": [8.02, 6.04, 1.47], "Al32": [4.38, 8.77, 2.36], "Al33": [7.14, 0.33, 2.16], "Al34": [0.81, 9.89, 10.74], "Al37": [6.91, 9.9, 4.88], "Al43": [6.55, 2.87, 3.15], "O45": [4.61, 5.31, 4.63], "O46": [7.04, 8.13, 5.07], "O48": [0.61, 10.01, 4.66], "O51": [0.31, 3.0, 1.95], "O52": [8.88, 2.22, 10.19], "O53": [8.66, 4.72, 8.43], "O54": [5.62, 10.0, 2.08], "O57": [8.14, 3.3, 3.82], "O63": [8.48, 6.94, 10.17], "O69": [5.59, 4.21, 2.43], "O71": [0.83, 7.91, 0.02], "O73": [1.98, 5.74, 5.31], "O75": [4.38, 7.22, 3.2], "O76": [9.03, 0.74, 2.56], "O78": [3.0, 9.77, 2.82], "O79": [6.8, 2.01, 1.62], "O82": [4.3, 8.29, 0.59], "O83": [9.6, 1.04, 7.77], "O84": [3.0, 3.29, 5.69], "O85": [8.0, 9.31, 3.32], "O87": [6.33, 6.53, 1.63], "O88": [0.4, 5.63, 1.17], "O89": [2.04, 10.41, 9.62], "O91": [1.64, 7.11, 3.14], "O92": [10.92, 8.97, 1.98], "O95": [9.99, 11.05, 10.61], "O99": [4.8, 10.68, 9.52], "O100": [1.14, 11.68, 2.46], "O101": [6.6, 0.56, 3.82], "O103": [7.89, 7.88, 7.5], "O106": [7.45, 5.87, 3.84], "O107": [0.48, 1.92, 4.51], "O109": [9.12, 7.09, 2.34], "Pt111": [9.1, 9.83, 1.73]}}, {"charge": "+2", "unpaired_electrons": 0, "carriers": "on or beside the defect", "lowest_of_the_charges_tried_at_fermi_levels": "above 0.19 eV and below 2.36 eV", "formation_energy_in_r2scan_ev": 1.35, "correction_included_in_hse06_ev": 1.5, "bonds_of_the_added_Pt": "O at 2.00, O at 2.00, O at 2.04, O at 2.07 Å", "other_minima": [{"uncorrected_energy_over_this_in_hse06_ev": 0.07, "unpaired_electrons": 0}], "unpaired_electrons_tried_in_either_method": [0, 2], "starts": {"HSE06": 2, "r²SCAN": 21}, "largest_force_ev_per_angstrom": 0.01, "relaxed_positions_of_atoms_that_moved_over_0.15_angstrom": {"Al3": [6.17, 9.79, 0.35], "Al8": [6.86, 7.26, 6.39], "Al10": [0.83, 8.31, 6.29], "Al13": [1.26, 7.12, 9.03], "Al16": [10.47, 11.28, 3.52], "Al17": [9.03, 8.49, 4.09], "Al30": [8.01, 5.74, 2.12], "Al32": [4.16, 8.5, 2.24], "Al34": [0.71, 9.99, 10.75], "Al35": [10.05, 5.23, 7.49], "O46": [7.49, 8.36, 5.12], "O47": [6.31, 8.56, 9.8], "O48": [0.14, 9.81, 4.33], "O54": [5.57, 9.53, 2.03], "O63": [8.61, 7.18, 10.36], "O67": [7.49, 10.79, 0.78], "O69": [5.52, 4.12, 2.41], "O76": [9.26, 1.14, 2.5], "O85": [7.99, 9.84, 3.29], "O86": [2.36, 8.64, 5.39], "O87": [6.39, 6.51, 1.63], "O88": [0.23, 5.83, 1.32], "O89": [2.05, 10.39, 9.64], "O90": [10.17, 7.47, 4.91], "O98": [0.48, 5.59, 9.32], "O99": [4.74, 10.66, 9.62], "O103": [7.96, 7.74, 7.58], "O104": [0.66, 6.98, 7.39], "O109": [8.89, 7.31, 2.58], "O110": [9.56, 5.13, 5.77], "Pt111": [7.13, 8.31, 2.34]}}, {"charge": "+1", "unpaired_electrons": 1, "carriers": "on or beside the defect", "formation_energy_in_r2scan_ev": 2.85, "correction_included_in_hse06_ev": 0.54, "bonds_of_the_added_Pt": "O at 2.04, O at 2.09, O at 2.26 Å", "atoms_with_most_spin": [{"atom": "Pt111", "spin": 0.69}, {"atom": "O85", "spin": 0.14, "from_the_added_atom_angstrom": 2.3, "bonds": "Al at 1.88, Al at 1.93, Al at 2.05, Pt at 2.26 Å"}], "other_minima": [{"uncorrected_energy_over_this_in_hse06_ev": 0.06, "unpaired_electrons": 1}, {"uncorrected_energy_over_this_in_hse06_ev": 0.4, "unpaired_electrons": 1}], "unpaired_electrons_tried_in_either_method": [1, 3], "starts": {"HSE06": 3, "r²SCAN": 24}, "largest_force_ev_per_angstrom": 0.007, "relaxed_positions_of_atoms_that_moved_over_0.15_angstrom": {"Al3": [6.14, 9.76, 0.46], "Al7": [10.9, 7.18, 1.51], "Al9": [5.69, 5.79, 3.21], "Al17": [8.39, 7.44, 3.94], "Al26": [1.77, 8.86, 3.64], "Al27": [1.18, 4.55, 2.21], "Al30": [7.97, 5.98, 1.53], "Al34": [0.67, 9.92, 10.73], "O47": [6.3, 8.58, 9.83], "O48": [0.64, 9.88, 4.61], "O54": [5.75, 9.72, 2.15], "O63": [8.37, 6.93, 10.2], "O69": [5.61, 4.09, 2.48], "O71": [0.66, 7.94, -0.14], "O78": [3.19, 9.77, 2.99], "O85": [8.4, 10.11, 3.58], "O88": [0.47, 5.67, 1.15], "O89": [2.0, 10.35, 9.61], "O90": [9.96, 7.44, 4.73], "O92": [11.38, 8.84, 1.85], "O99": [4.75, 10.69, 9.68], "O100": [1.13, 11.53, 2.51], "O106": [7.49, 5.86, 3.65], "O109": [9.21, 7.1, 2.31], "Pt111": [8.47, 8.9, 1.68]}}, {"charge": "0", "unpaired_electrons": 0, "carriers": "on or beside the defect", "lowest_of_the_charges_tried_at_fermi_levels": "above 2.36 eV and below 4.07 eV", "formation_energy_in_r2scan_ev": 4.25, "bonds_of_the_added_Pt": "O at 2.06, O at 2.06, Al at 2.50, Al at 2.62, Al at 2.68 Å", "other_minima": [{"uncorrected_energy_over_this_in_hse06_ev": 0.25, "unpaired_electrons": 0}], "unpaired_electrons_tried_in_either_method": [0, 2], "starts": {"HSE06": 3, "r²SCAN": 26}, "largest_force_ev_per_angstrom": 0.01, "relaxed_positions_of_atoms_that_moved_over_0.15_angstrom": {"Al3": [5.9, 9.88, 0.58], "Al5": [2.18, 4.47, 6.51], "Al7": [10.52, 7.19, 1.52], "Al8": [6.77, 7.16, 6.6], "Al10": [0.87, 8.57, 6.27], "Al13": [1.17, 7.33, 9.08], "Al14": [2.3, 1.69, 5.21], "Al16": [10.78, 11.15, 3.42], "Al17": [8.75, 8.05, 4.07], "Al18": [2.95, 5.91, 3.86], "Al19": [3.9, 3.54, 1.68], "Al21": [3.38, 0.2, 2.36], "Al23": [0.23, 1.59, 0.64], "Al25": [8.41, 0.53, 9.55], "Al26": [1.46, 8.67, 3.8], "Al27": [1.07, 4.45, 2.18], "Al28": [7.92, 8.29, 9.41], "Al29": [9.93, 2.63, 3.27], "Al30": [7.99, 5.83, 1.95], "Al31": [0.25, 6.02, 4.51], "Al33": [7.71, 0.47, 2.28], "Al34": [0.77, 10.1, 11.16], "Al37": [6.97, 9.93, 4.97], "Al40": [5.27, 0.88, 4.74], "Al43": [6.72, 3.18, 3.15], "Al44": [0.54, 2.32, 7.91], "O46": [7.5, 8.2, 5.36], "O47": [6.33, 8.65, 10.05], "O48": [0.81, 10.1, 4.75], "O51": [0.5, 2.88, 1.78], "O54": [4.78, 10.33, 1.93], "O55": [10.54, 4.32, 3.49], "O57": [8.35, 3.01, 4.0], "O62": [3.64, 3.78, -0.04], "O63": [8.66, 7.19, 10.64], "O67": [7.37, 10.77, 0.93], "O69": [5.4, 4.11, 2.25], "O70": [1.25, 2.26, 9.58], "O71": [0.91, 8.06, 0.15], "O73": [1.87, 5.64, 5.28], "O74": [5.6, 2.7, 4.46], "O75": [4.18, 6.95, 3.02], "O76": [9.41, 0.92, 2.56], "O78": [2.87, 9.4, 3.01], "O79": [7.09, 2.14, 1.76], "O80": [3.53, 0.86, 4.15], "O85": [8.01, 9.61, 3.43], "O87": [6.28, 6.44, 1.61], "O88": [0.35, 5.64, 1.22], "O90": [10.32, 7.73, 4.78], "O91": [1.48, 6.89, 3.21], "O92": [10.67, 8.85, 2.19], "O93": [3.6, 1.78, 1.43], "O95": [9.91, 11.11, 10.55], "O99": [4.78, 10.63, 9.5], "O100": [1.46, 11.29, 2.1], "O101": [6.69, 0.47, 3.74], "O103": [7.71, 7.45, 7.97], "O104": [0.5, 7.27, 7.42], "O106": [7.19, 5.1, 3.56], "O107": [0.85, 1.79, 4.26], "O109": [9.21, 6.7, 2.92], "Pt111": [6.84, 8.22, 2.47]}}, {"charge": "−1", "unpaired_electrons": 1, "carriers": "on or beside the defect", "lowest_of_the_charges_tried_at_fermi_levels": "above 4.07 eV", "formation_energy_in_r2scan_ev": 7.29, "correction_included_in_hse06_ev": -0.15, "bonds_of_the_added_Pt": "O at 2.35, Al at 2.37, Al at 2.52, Al at 2.66, Al at 2.76 Å", "atoms_with_most_spin": [{"atom": "Pt111", "spin": 0.5}, {"atom": "O87", "spin": 0.1, "from_the_added_atom_angstrom": 2.3, "bonds": "Al at 1.76, Al at 1.77, Al at 1.89, Pt at 2.35 Å"}], "unpaired_electrons_tried_in_either_method": [1], "starts": {"HSE06": 1, "r²SCAN": 22}, "largest_force_ev_per_angstrom": 0.017, "relaxed_positions_of_atoms_that_moved_over_0.15_angstrom": {"Al3": [5.9, 9.83, 0.65], "Al7": [10.26, 7.31, 1.3], "Al8": [6.77, 7.19, 6.44], "Al9": [5.46, 5.68, 3.15], "Al10": [0.88, 8.61, 6.21], "Al13": [1.16, 7.38, 9.04], "Al14": [2.22, 1.61, 5.19], "Al16": [10.41, 10.9, 3.53], "Al17": [8.86, 8.18, 3.95], "Al19": [3.85, 3.54, 1.72], "Al21": [3.26, 0.19, 2.37], "Al24": [8.11, 4.38, 5.2], "Al25": [8.42, 0.57, 9.53], "Al26": [1.49, 8.57, 3.78], "Al28": [7.87, 8.34, 9.25], "Al29": [9.97, 2.65, 3.24], "Al32": [4.21, 8.59, 2.31], "Al33": [7.69, 0.6, 2.18], "Al34": [0.79, 10.15, 11.16], "Al37": [7.11, 9.98, 4.91], "Al40": [5.27, 0.81, 4.74], "Al43": [6.7, 3.18, 3.16], "O46": [7.46, 8.16, 5.1], "O47": [6.34, 8.61, 10.01], "O48": [0.93, 10.01, 4.8], "O54": [4.6, 10.41, 1.82], "O55": [10.49, 4.38, 3.5], "O57": [8.35, 2.99, 3.97], "O62": [3.67, 3.78, -0.02], "O63": [8.7, 7.26, 10.39], "O67": [7.36, 10.8, 0.91], "O69": [5.36, 4.1, 2.28], "O71": [0.88, 8.15, 0.07], "O74": [5.6, 2.64, 4.45], "O75": [4.14, 6.91, 3.0], "O76": [9.42, 1.06, 2.33], "O78": [2.83, 9.36, 2.99], "O79": [7.04, 2.22, 1.71], "O80": [3.51, 0.81, 4.17], "O85": [8.75, 9.94, 3.84], "O86": [2.53, 8.29, 5.52], "O90": [10.33, 7.65, 4.76], "O91": [1.51, 6.79, 3.33], "O92": [10.68, 8.81, 2.17], "O93": [3.5, 1.81, 1.48], "O95": [9.9, 11.12, 10.54], "O99": [4.83, 10.58, 9.48], "O100": [1.34, 11.26, 2.17], "O101": [6.71, 0.44, 3.65], "O103": [7.76, 7.66, 7.72], "O104": [0.51, 7.29, 7.38], "O106": [7.19, 5.07, 3.58], "O107": [0.69, 1.66, 4.32], "O109": [9.03, 6.91, 2.71], "Pt111": [6.55, 8.47, 2.67]}}]}